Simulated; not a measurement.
{"formula": "AlCrF5", "space_group": "Immm", "property": "electric field gradients and quadrupole couplings", "method": {"name": "r²SCAN+U (U = 1 eV on Cr)", "program": "dft", "known_error": "In our tests on 74 crystals, none a known magnet or with a U, 83 quadrupole couplings lay typically 10% from the measured ones, but small ones can be far off, and in four salts with nearly degenerate d orbitals Fe's Mössbauer splittings were mostly 1.6 to 3 times too large."}, "notes": ["The gradients are for atoms at rest. Vzz is the tensor's principal value of largest size. A coupling is the size of eQVzz/h, for the isotope's tabulated quadrupole moment Q (Stone, IAEA, INDC(NDS)-0833, 2021). A site's number counts its element's sites in the structure's order.", "The gradients are those of the magnetic state, whose order, uneven filling of the orbitals or slight distortion can give a site a gradient or an asymmetry that the structure's symmetry forbids. Where it makes a site's atoms differ, the largest is given. An NQR line leaves out the hyperfine field of that order, which would split it.", "The remaining notes are on the crystal's structure and ground state.", "In our tests on five chlorides and bromides, the gap in r²SCAN with a U was up to 1.5 eV too narrow. We have tested no fluoride, whose gap may be several eV too narrow.", "r²SCAN+U can choose the wrong magnetic order, or give one to a crystal that really has none."], "caution": "The crystal's structure or ground state is in some doubt; see the notes after the results.", "structure": {"cell": {"a": 3.611, "b": 6.213, "c": 7.468}, "sites": [["Al", "2a", 0, 0, 0], ["Cr", "2c", 0.5, 0.5, 0], ["F", "2b", 0, 0.5, 0.5], ["F", "4g", 0, 0.291, 0], ["F", "4i", 0, 0, 0.2393]], "relaxed_in": "r²SCAN+U (U = 1 eV on Cr)", "starting_structure": "a calculated one from the Materials Project"}, "values": {"sites": {"Al": {"Vzz_1e21_V_per_m2": 0.86, "asymmetry": 0.02, "Vzz_axis": "along a (towards a neighbouring F)", "isotope": "27Al", "quadrupole_coupling_size_MHz": 3.06, "highest_NQR_line_MHz": 0.919}, "Cr": {"Vzz_1e21_V_per_m2": 7.36, "asymmetry": 0.33, "isotope": "53Cr", "quadrupole_coupling_size_MHz": 26.7, "highest_NQR_line_MHz": 13.6}, "F1": {"Vzz_1e21_V_per_m2": 11.7, "asymmetry": 0.2}, "F2": {"Vzz_1e21_V_per_m2": -7.34, "asymmetry": 0.73}, "F3": {"Vzz_1e21_V_per_m2": 11.9, "asymmetry": 0.02}}}, "ground_state": {"method": "r²SCAN+U", "program": "dft", "energy_above_hull_meV_per_atom": 29, "magnetic_order": "ferromagnetic", "kind_of_order_is_decided_in_this_method": false}, "notes_on_the_results": {"notes": ["By Löwdin's projections, Al's p orbital along the axis of Vzz holds 0.36 electrons, and the two across it 0.36 each on average. These counts move charge from anions to cations, so they compare only between sites with like neighbours, and to about 0.03 electron. In our tests an imbalance of under 0.2 electron followed the gradient poorly.", "The remaining notes are on the crystal's structure and ground state.", "The lowest calculated mixture of competing phases rests on the fitted energy of Cr, with which that metal's compounds are usually off by 0.1 eV for each of its atoms, and seldom by over 0.3. Alloys and other metal-rich compounds of Cr are left out in r²SCAN+U, and one of them might lower the mixture.", "The magnetic order is undecided, since the lowest states are too close to rank with confidence.", "The gap depends on the order: in r²SCAN+U and on the same k-points, another state, with opposed spins and no net moment, has a gap that is 0.17 eV wider.", "The electrons with a U may settle in several states, and this is the lowest that a search found in this cell."]}, "run_times": {"this_property": ["r²SCAN+U single point with electric field gradients (7 atoms, 768 k-points, spin-polarised): 37 s on 4 vCPUs (AMD EPYC).", "r²SCAN+U single point (7 atoms, 768 k-points, spin-polarised): 43 s on 4 vCPUs (AMD EPYC).", "Together these used 5.3 vCPU-minutes."]}}